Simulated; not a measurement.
{"formula": "CoPSe", "space_group": "Pbca", "property": "point defect", "of": {"defect": "interstitial H"}, "method": {"name": "DD-RSH-CAM supercell at one k-point, with the atoms held where r²SCAN left them after a search in PBEsol, and corrected for its size", "program": "VASP 6.6.1, with our DFT code for the band gap and the permittivities, and pydefect 0.10.1 for the correction", "known_error": "Hydrogen's levels were 0.13 eV from measured ones on average in eight semiconductors."}, "notes": ["Charges from +1 to −1 were calculated, in a supercell of 96 atoms whose images lie 11.3 Å apart. There, at one mean-value k-point, away from Γ, VASP relaxed twelve defect structures with PBEsol, and then, with r²SCAN, the best at each charge that the defect held. A relaxation stops, often at its first step in the second functional, once it is predicted to gain under 4 meV more in the first or 8 meV in the second, and that gain is counted. One that runs out of steps may have up to 50 meV left. The size correction (after Kumagai and Oba) uses a static permittivity of 22 to 23 by axis.", "VASP then ran DD-RSH-CAM on four of the defect's structures and on the perfect cell, with the atoms held. Those are the states that were stable in r²SCAN or might become so, and the hybrid hasn't tested any other charge. The valence-band top is the perfect cell's highest level, moved by r²SCAN's step from its k-point to the true top, and the gap of 1.7 eV is DD-RSH-CAM's by our DFT code. DD-RSH-CAM's share of exact exchange falls from 100% at short range to 5% at long range, which is the inverse of the crystal's electronic permittivity, and is half way between at 0.3 Å. Where a band edge is made of d levels whose shell isn't full, DD-RSH-CAM's gap can be far too wide: by 1 to 3 eV in the monoxides from MnO to NiO (Liu et al., 2020, J. Phys.: Condens. Matter 32, 015502). In our tests it is 0.7 eV too wide in TiO₂, whose shell is empty, and in LiCoO₂, whose cobalt has no moment, it is 6.5 eV where HSE06 gives 4.2.", "Only its likeliest places were calculated, so a lower one may have been missed."], "caution": "Some of these results are doubtful; see the notes after them.", "structure": {"cell": {"a": 5.577, "b": 5.659, "c": 11.191}, "sites": [["Co", "8c", 0.0135, 0.1787, 0.1198], ["P", "8c", 0.1264, 0.6807, 0.5648], ["Se", "8c", 0.1184, 0.0703, 0.3237]], "relaxed_in": "r²SCAN", "starting_structure": "a calculated one from the Materials Project"}, "values": {}, "ground_state": {"method": "r²SCAN", "program": "our DFT code", "energy_above_hull_meV_per_atom": 0, "magnetic_order": "none"}, "notes_on_the_results": {"notes": ["Its levels in DD-RSH-CAM aren't settled, since not every run finished soundly.", "Counting from the valence-band top, the study from r²SCAN's energies, in HSE06's gap of 1.5 eV, has (+1/0) shallow, about 0.039 eV from the conduction-band bottom by a hydrogen-like model.", "These further numbers aren't settled. By DD-RSH-CAM's own states, at +1 and −1, (+1/−1) lies 0.09 eV below the conduction-band bottom.", "The remaining notes are on the crystal's structure and ground state.", "At its size, the gap in r²SCAN is typically 20 to 40% too narrow, by our tests, and can be under half the real one."]}, "run_times": {"this_property": ["Our DFT code, r²SCAN DFPT permittivity and Born charges with their ground state (24 atoms, 64 k-points, further k-points of its own for the field's response): 2.4 min on 16 vCPUs (Intel Xeon).", "Our DFT code, RPA@r²SCAN dielectric matrix at one q-point with its ground state (24 atoms, 2 k-points, 1,473 empty bands, 150 eV screening cutoff): 75 s on 16 vCPUs (Intel Xeon).", "Our DFT code, DD-RSH-CAM single point (24 atoms, 75 k-points): 12 min on 16 vCPUs (Intel Xeon).", "Our DFT code, DD-RSH-CAM's screened stand-in single point with band energies (24 atoms, 75 k-points, bands at 6 k-points): 8.7 min on 32 vCPUs (Intel Xeon).", "Our DFT code, r²SCAN single point (24 atoms, 24 k-points): 16 s on 4 vCPUs (Intel Xeon).", "Our DFT code, HSE06 single point with band energies (24 atoms, 75 k-points, bands at 6 k-points): 9.3 min on 32 vCPUs (Intel Xeon).", "Our DFT code, r²SCAN single point with band energies (24 atoms, 64 k-points, bands at 4 k-points): 47 s on 4 vCPUs (Intel Xeon).", "Our DFT code, r²SCAN DFPT Γ-point phonons, permittivity and Born charges with their ground state (24 atoms, 64 k-points, further k-points of its own for the field's response): 4.0 min on 16 vCPUs (Intel Xeon).", "pydefect, finite-size charge corrections, 14 runs: 2 to 3 s each on 4 vCPUs (AMD EPYC), summing to 29 s.", "Its runs, timed or not, include those on the perfect crystal, and the semilocal search for the defect's structures."]}}